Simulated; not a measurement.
{"formula": "TlMn2Cl5", "space_group": "Cmcm", "property": "orbital make-up of the electronic states", "method": {"name": "r²SCAN+U+rVV10 (U = 1.7 eV on Mn), with Löwdin's projections of the states", "program": "our DFT code", "known_error": "In our tests on eleven compounds of Cr to Ni, VASP's U, which acts on other orbitals than our DFT code's, gave the d states 1 to 9 points more of the valence edge, in one made the lowest empty state another band's, and moved the d states' centre up by up to 0.4 eV and the anion's p down by up to 0.6 in the five where those were compared, while another choice of orbitals often changes a share by 10 to 60% of itself."}, "notes": ["Our DFT code projects the states on free atoms' orbitals, made orthogonal by Löwdin's method, and our own script averages over energy, so counts and shares are approximate.", "A shell's centre is the mean energy of the middle 80% of its filled states, over all its element's atoms, and its marks are the means around their 10% and 90% points. Its count includes its share of the bonds, so a formally empty shell has one too.", "Energies are from the valence-band top, and states are counted down to −12 eV, or −17 for Tl 6s, Tl 6p and Cl 3p. A shell may have gaps between its marks, so its centre is a mean and needn't be a level. Weight in a distant band can pull a mark far out, and the centre too.", "The U lowers the filled states of the shell that it acts on and raises the empty ones, so these figures depend on its size.", "The shares of the highest filled and the lowest empty state are means over any states that are degenerate with them. Those within 0.3 eV can differ, since a flatter band nearby can outweigh that state.", "The rest of the states lies in shells that aren't named, such as most elements' outer s, or in no orbital, as between the atoms. Most metals' empty p shells aren't projected on, so their neighbours' counts and shares take in part of that weight.", "These states are calculated without spin–orbit coupling, which would split Tl 6p.", "The remaining notes are on the crystal's structure and ground state.", "In our tests on five chlorides and bromides, the gap in r²SCAN with a U was up to 1.5 eV too narrow.", "r²SCAN+U+rVV10 can choose the wrong magnetic order, or give one to a crystal that really has none."], "values": {"filled_shells": {"Tl 6s": {"electrons_per_atom": 2.0, "centre_eV": -2.87, "lower_mark_eV": -4.9, "upper_mark_eV": -0.3}, "Tl 6p": {"electrons_per_atom": 0.8, "centre_eV": null, "lower_mark_eV": null, "upper_mark_eV": -1.3}, "Mn 3d": {"electrons_per_atom": 5.2, "centre_eV": -2.87, "lower_mark_eV": -4.3, "upper_mark_eV": -0.8}, "Cl 3p": {"electrons_per_atom": 5.6, "centre_eV": -2.37, "lower_mark_eV": -4.3, "upper_mark_eV": -0.8}}, "shares_within_0.3_eV_of_the_valence_band_top_percent": {"Cl 3p": 64, "Mn 3d": 25, "Tl 6s": 9, "Tl 6p": 1, "the rest": 1}, "shares_within_0.3_eV_of_the_conduction_band_bottom_percent": {"Mn 3d": 79, "Tl 6p": 7, "Cl 3p": 3, "the rest": 11}, "shares_of_the_highest_filled_state_percent": {"Cl 3p": 63, "Mn 3d": 23, "Tl 6s": 13, "Tl 6p": 1, "the rest": 1}, "shares_of_the_lowest_empty_state_percent": {"Mn 3d": 73, "Tl 6p": 7, "Cl 3p": 3, "the rest": 17}}, "structure": {"cell": {"a": 5.232, "b": 11.632, "c": 12.709}, "sites": [["Tl", "4c", 0, 0.0124, 0.25], ["Mn", "8f", 0, 0.3525, 0.0594], ["Cl", "4c", 0, 0.2838, 0.25], ["Cl", "8f", 0, 0.1609, 0.5348], ["Cl", "8f", 0, 0.4456, 0.6193]], "relaxed_in": "r²SCAN+U+rVV10 (U = 1.7 eV on Mn)", "starting_structure": "a calculated one from the Alexandria database"}, "ground_state": {"method": "r²SCAN+U+rVV10", "program": "our DFT code", "energy_above_hull_meV_per_atom": 36, "magnetic_order": "antiferromagnetic"}, "notes_on_the_results": {"notes": ["Part of Tl 6p lies far down, among the s bands, which pull its lower mark down to −14.8 eV, and can pull its centre too, which comes out at −5.53 eV, so neither is given as a value."]}, "run_times": {"this_property": ["Our DFT code, r²SCAN+U+rVV10 single point with density of states (32 atoms, 36 k-points, 270-point k-mesh for the density of states, spin-polarised): 8.3 min on 16 vCPUs (Intel Xeon)."]}}